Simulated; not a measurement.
{"formula": "La2NiAu3Sn4", "space_group": "P-4m2", "property": "electric field gradients and quadrupole couplings", "method": {"name": "r²SCAN", "program": "our DFT code", "known_error": "These runs use's own PAW data, which differ from the ground state's."}, "notes": ["The gradients are for atoms at rest. Vzz is the tensor's principal value of largest size. A coupling is the size of eQVzz/h, for the isotope's tabulated quadrupole moment Q (Stone, IAEA, INDC(NDS)-0833, 2021). A site's number counts its element's sites in the structure's order.", "Spin–orbit coupling is left out, which can move the gradients at and beside Au and Sn. In our tests it moved some heavy elements' by next to nothing, and Bi's in Bi₂Se₃ by over half."], "caution": "Some of these results are doubtful; see the notes after them.", "values": {"sites": {"La": {"Vzz_1e21_V_per_m2": 4.57, "asymmetry": 0.24, "isotope": "139La", "quadrupole_coupling_size_MHz": 22.8, "highest_NQR_line_MHz": 4.85}, "Ni": {"Vzz_1e21_V_per_m2": -0.88, "asymmetry": 0.0, "isotope": "61Ni", "quadrupole_coupling_size_MHz": 3.46, "highest_NQR_line_MHz": 1.73}, "Au1": {"Vzz_1e21_V_per_m2": -9.36, "asymmetry": 0.0, "Vzz_axis": "along c", "isotope": "197Au", "quadrupole_coupling_size_MHz": 124, "highest_NQR_line_MHz": 61.9}, "Au2": {"Vzz_1e21_V_per_m2": -5.58, "asymmetry": 0.05, "Vzz_axis": "along c (towards a neighbouring Sn)", "isotope": "197Au", "quadrupole_coupling_size_MHz": 73.9, "highest_NQR_line_MHz": 36.9}, "Sn1": {"Vzz_1e21_V_per_m2": -12.8, "asymmetry": 0.0}, "Sn2": {"Vzz_1e21_V_per_m2": -12.9, "asymmetry": 0.0}, "Sn3": {"Vzz_1e21_V_per_m2": -5.04, "asymmetry": 0.68}}}, "structure": {"cell": {"a": 4.592, "c": 11.184}, "sites": [["La", "2g", 0, 0.5, 0.2298], ["Ni", "1a", 0, 0, 0], ["Au", "1b", 0.5, 0.5, 0], ["Au", "2g", 0, 0.5, 0.6432], ["Sn", "1c", 0.5, 0.5, 0.5], ["Sn", "1d", 0, 0, 0.5], ["Sn", "2g", 0, 0.5, 0.8807]], "relaxed_in": "r²SCAN", "starting_structure": "a calculated one from the Alexandria database"}, "ground_state": {"method": "r²SCAN", "program": "our DFT code", "energy_above_hull_meV_per_atom": 55, "magnetic_order": "none"}, "notes_on_the_results": {"notes": ["By Löwdin's projections in our DFT code, Au1's d orbitals hold 9.60 electrons, and dxy + dx²−y² − (dxz + dyz)/2 − dz² is +0.01, with z along the axis of Vzz; Au2's d orbitals hold 9.61 electrons, and dxy + dx²−y² − (dxz + dyz)/2 − dz² is +0.01, with z along the axis of Vzz. These counts move charge from anions to cations, so they compare only between sites with like neighbours, and to about 0.03 electron. A positive imbalance makes Vzz more positive, but uneven p orbitals, which aren't counted, often outweigh it.", "The gradient at Au1 and Au2 is less sure than the known error says. Those of linear gold(I) were 11 to 38% too small, and those of square-planar gold(III) up to 1.9 mm/s off, most of all where the measured one is near zero.", "The gradient at Ni is less sure than the known error says. In our repeats of gradients over 0.3 × 10²¹ V/m² that passed our other checks, our DFT code's and VASP's sizes differed by over a quarter at 17 of 48 sites of Ni, against 4% of the sites of most other elements.", "At La, Ni, Sn1, Sn2 and Sn3, a coarser mesh of k-points may change the gradient by up to a quarter, or by 0.04 × 10²¹ V/m² where it is small."]}, "run_times": {"this_property": ["Our DFT code, r²SCAN single point with electric field gradients (10 atoms, 1,620 k-points): 1.8 min on 4 vCPUs (Intel Xeon).", "Our DFT code, r²SCAN single point with electric field gradients on a coarser k-mesh as a check (10 atoms, 784 k-points): 67 s on 4 vCPUs (Intel Xeon).", "Our DFT code, r²SCAN single point (10 atoms, 384 k-points): 54 s on 4 vCPUs (AMD EPYC).", "Together these used 15 vCPU-minutes."]}}